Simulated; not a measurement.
{"material": "amorphous Ca₀.₇Si₀.₃O₁.₃ on InP", "family": "amorphous insulators on silicon, germanium and other cubic channels", "design": {"channel": "InP", "host": "Ca", "guest": "Si", "share": 0.3, "nitrogen": 0}, "what": "one cell of amorphous Ca₀.₇Si₀.₃O₁.₃", "formula": "Ca35O65Si15", "method": "Quenched from the melt with the learned potential PET-MAD, which also gave the vibrations, and relaxed with its cell in r²SCAN (our DFT code). The gap with vibrations is from one snapshot, so its difference from the gap at rest is noisy. A gap is at Γ. It passes over one filled level for every 20 anions, and up to as many empty ones that are spread over fewer than ten atoms. Our DFT code is version 0.2.0, and VASP is version 6.6.1, in our patched build r10. PET-MAD gives forces in two ways, as the gradient of its energy and by a quicker direct prediction, which needn't agree with it. This cell was quenched with the gradient, and the glasses in the method's own check against measurements with the direct forces. The optical permittivity is from r²SCAN in VASP.", "check_against_measurements": {"summary": "This method failed its check, against internal photoemission from one group on 12 channels and photoemission from seven groups on silicon. Between channels, a change in the insulator's conduction edge over the channel's valence edge was 0.68 eV off (root mean square), where 0.5 was allowed and predicting no change gives 0.70. A change of insulator was 0.69 eV off for electrons, against 0.64, and 0.87 for holes, against 0.92. Without silica, both were about twice as far off as predicting no change. Against internal photoemission, the conduction edges of insulators other than silica lay 0.5 eV too low on silicon, on average, and 0.5 eV too high on germanium. Barriers for holes were 0.7 eV too high on average, and Al₂O₃'s and HfO₂'s on silicon 0.9 to 2.3 eV too high. Nine of the alloy channels weren't compared, SiGe among them. The channel's gap, which the barrier for electrons subtracts, is unchecked, as are the density, the permittivity and the bonds.", "properties": {}}, "caveats": ["By our own rule, a cell is partly crystallised if its cations' strongest Bragg peak is over half a perfect crystal's. Glassy ones have 0.15 to 0.4 of it, and some lie between.", "The hybrid's gaps of these glasses can miss those of real films by about 2 eV either way. Silica's is 9.9 eV against a measured 8.9 (Afanas'ev and Stesmans, 2000)."], "quench_ps": 13.8, "partly_crystallised": false, "density_g_cm3": 2.852, "optical_permittivity_zz": 2.818, "gap_ev": {"r2scan": 4.155, "hse06": 5.167, "dielectric_dependent_pbe0": 6.853, "dielectric_dependent_pbe0_with_vibrations": 6.534}, "cations": {"Ca": {"anions_around": 5.629, "median_bond_angstrom": 2.376}, "Si": {"anions_around": 4.0, "median_bond_angstrom": 1.634}}, "largest_force_left_ev_angstrom": 0.062, "structure_from_learned_potential": {"lattice_angstrom": [[11.86, 0.0, 0.0], [0.0, 11.86, 0.0], [0.0, 0.0, 11.86]], "sites_fractional": [["Si", 0.3944, 0.2943, 0.5957], ["Ca", 0.0839, 0.8624, 0.26], ["Ca", 0.8537, 0.9916, 0.461], ["Ca", 0.0264, 0.6031, 0.3165], ["Ca", 0.986, 0.3735, 0.1101], ["O", 0.1879, 0.3473, 0.108], ["O", 0.9359, 0.7672, 0.3545], ["O", 0.4125, 0.6741, 0.351], ["Ca", 0.2645, 0.6457, 0.0026], ["Si", 0.0233, 0.6716, 0.0339], ["O", 0.2742, 0.5759, 0.8356], ["O", 0.1833, 0.7092, 0.341], ["Ca", 0.8175, 0.705, 0.4958], ["O", 0.8173, 0.9214, 0.8012], ["O", 0.4366, 0.7007, 0.0697], ["O", 0.7073, 0.8428, 0.4221], ["O", 0.9371, 0.1779, 0.0985], ["O", 0.9563, 0.0928, 0.807], ["O", 0.6618, 0.1025, 0.1109], ["Ca", 0.0733, 0.9004, 0.9677], ["O", 0.8123, 0.0863, 0.6425], ["Ca", 0.8511, 0.7241, 0.7934], ["Ca", 0.4271, 0.2688, 0.3502], ["Ca", 0.2927, 0.0886, 0.1651], ["Si", 0.8019, 0.5925, 0.0869], ["Si", 0.9706, 0.0511, 0.1431], ["Si", 0.9676, 0.5387, 0.6238], ["O", 0.916, 0.663, 0.1266], ["O", 0.9807, 0.3363, 0.8826], ["Ca", 0.4498, 0.8564, 0.9462], ["O", 0.1137, 0.7528, 0.0978], ["Ca", 0.9022, 0.2627, 0.6942], ["Ca", 0.8163, 0.4251, 0.8883], ["O", 0.5639, 0.011, 0.583], ["O", 0.6977, 0.6431, 0.1603], ["O", 0.512, 0.2932, 0.5233], ["O", 0.7953, 0.3362, 0.5411], ["Ca", 0.5651, 0.7188, 0.4856], ["O", 0.338, 0.0593, 0.4338], ["Si", 0.2652, 0.9327, 0.8137], ["O", 0.4814, 0.7269, 0.6617], ["Ca", 0.1527, 0.1656, 0.4507], ["O", 0.6298, 0.1126, 0.8371], ["Ca", 0.4125, 0.4507, 0.8234], ["Ca", 0.7068, 0.4745, 0.2989], ["O", 0.372, 0.4195, 0.6469], ["O", 0.3987, 0.9713, 0.804], ["O", 0.2632, 0.6411, 0.5316], ["O", 0.5734, 0.5648, 0.7959], ["Ca", 0.7904, 0.1834, 0.2548], ["Ca", 0.5614, 0.2781, 0.0836], ["O", 0.491, 0.1132, 0.2497], ["O", 0.1049, 0.027, 0.1219], ["O", 0.0834, 0.4786, 0.6584], ["O", 0.2644, 0.8225, 0.8974], ["O", 0.372, 0.4571, 0.0355], ["Ca", 0.3923, 0.1561, 0.8693], ["Si", 0.8917, 0.0053, 0.7208], ["O", 0.226, 0.891, 0.6891], ["O", 0.9066, 0.9581, 0.0632], ["O", 0.1392, 0.9606, 0.4262], ["O", 0.5969, 0.914, 0.2185], ["O", 0.9921, 0.7325, 0.9171], ["O", 0.9411, 0.4976, 0.4869], ["O", 0.3271, 0.8393, 0.462], ["Si", 0.2725, 0.9491, 0.3939], ["Si", 0.1974, 0.356, 0.2503], ["O", 0.2123, 0.224, 0.2836], ["Ca", 0.7915, 0.0805, 0.961], ["Ca", 0.4331, 0.8143, 0.2129], ["Ca", 0.0916, 0.8244, 0.561], ["O", 0.9271, 0.0298, 0.2724], ["O", 0.2506, 0.3163, 0.899], ["O", 0.9607, 0.9324, 0.6271], ["Si", 0.2955, 0.7068, 0.4176], ["O", 0.3879, 0.1926, 0.6863], ["O", 0.9718, 0.6761, 0.619], ["Ca", 0.4325, 0.5264, 0.2113], ["Ca", 0.0792, 0.1831, 0.9208], ["Ca", 0.59, 0.6336, 0.9822], ["Si", 0.5546, 0.0319, 0.1585], ["O", 0.2905, 0.2807, 0.5043], ["O", 0.8644, 0.5046, 0.7081], ["O", 0.7239, 0.1112, 0.4051], ["Si", 0.6424, 0.2485, 0.8511], ["O", 0.5208, 0.3018, 0.8857], ["O", 0.1979, 0.0349, 0.8746], ["O", 0.7789, 0.6094, 0.9528], ["O", 0.2838, 0.9216, 0.2608], ["O", 0.8187, 0.4604, 0.1111], ["O", 0.7049, 0.3119, 0.7464], ["O", 0.0732, 0.546, 0.0183], ["Ca", 0.6359, 0.9514, 0.7382], ["Ca", 0.2221, 0.4545, 0.5306], ["Ca", 0.3011, 0.7015, 0.7083], ["Ca", 0.6634, 0.1849, 0.5718], ["O", 0.555, 0.3872, 0.2356], ["O", 0.0015, 0.2749, 0.5018], ["O", 0.3715, 0.2303, 0.061], ["O", 0.0831, 0.4225, 0.2799], ["O", 0.8586, 0.3524, 0.328], ["O", 0.7234, 0.2719, 0.9606], ["O", 0.6994, 0.7038, 0.6658], ["Ca", 0.7791, 0.8238, 0.2434], ["Ca", 0.1218, 0.4615, 0.844], ["O", 0.3058, 0.4234, 0.2971], ["O", 0.594, 0.7784, 0.851], ["Ca", 0.683, 0.4696, 0.6203], ["Si", 0.2997, 0.3409, 0.0249], ["Ca", 0.5829, 0.9963, 0.401], ["Ca", 0.3871, 0.0156, 0.6139], ["Si", 0.9014, 0.3578, 0.4577], ["Si", 0.5855, 0.6915, 0.742], ["O", 0.6793, 0.5752, 0.4558], ["O", 0.4555, 0.9926, 0.0702]]}, "structure_after_r2scan": {"lattice_angstrom": [[11.296, -0.232, 0.242], [-0.232, 11.888, -0.234], [0.242, -0.234, 12.431]], "sites_fractional": [["Si", 0.3936, 0.3173, 0.5964], ["Ca", 0.0708, 0.8522, 0.2493], ["Ca", 0.8413, 0.9868, 0.4507], ["Ca", 0.0199, 0.5934, 0.3268], ["Ca", 0.9918, 0.3611, 0.1847], ["O", 0.2133, 0.3737, 0.1292], ["O", 0.9271, 0.7525, 0.3515], ["O", 0.4218, 0.6832, 0.3447], ["Ca", 0.2476, 0.661, 0.9993], ["Si", 0.9719, 0.6842, 0.0069], ["O", 0.2937, 0.5665, 0.8523], ["O", 0.1905, 0.6951, 0.303], ["Ca", 0.818, 0.7241, 0.5067], ["O", 0.8056, 0.9534, 0.7919], ["O", 0.4288, 0.7042, 0.0611], ["O", 0.6927, 0.8453, 0.4301], ["O", 0.9422, 0.1825, 0.1822], ["O", 0.994, 0.0897, 0.7396], ["O", 0.6611, 0.1092, 0.1087], ["Ca", 0.0842, 0.9079, 0.9758], ["O", 0.8126, 0.0859, 0.6196], ["Ca", 0.8623, 0.7687, 0.7604], ["Ca", 0.4547, 0.2699, 0.3561], ["Ca", 0.3002, 0.087, 0.1676], ["Si", 0.7743, 0.5745, 0.1263], ["Si", 0.9712, 0.0555, 0.1403], ["Si", 0.9793, 0.5513, 0.632], ["O", 0.8435, 0.6889, 0.0789], ["O", 0.989, 0.3209, 0.8383], ["Ca", 0.4535, 0.8541, 0.9472], ["O", 0.0759, 0.7428, 0.0816], ["Ca", 0.914, 0.2576, 0.6812], ["Ca", 0.8394, 0.4306, 0.8832], ["O", 0.544, 0.0256, 0.5822], ["O", 0.6723, 0.6197, 0.2131], ["O", 0.5246, 0.3206, 0.5354], ["O", 0.8029, 0.3353, 0.5418], ["Ca", 0.5532, 0.7103, 0.4924], ["O", 0.3309, 0.0484, 0.4458], ["Si", 0.2725, 0.9271, 0.8119], ["O", 0.4701, 0.7146, 0.6666], ["Ca", 0.1583, 0.1634, 0.4362], ["O", 0.6132, 0.1133, 0.8316], ["Ca", 0.4108, 0.4228, 0.809], ["Ca", 0.7256, 0.4749, 0.3377], ["O", 0.3538, 0.443, 0.638], ["O", 0.4135, 0.9667, 0.7991], ["O", 0.246, 0.6233, 0.4973], ["O", 0.5783, 0.5548, 0.7731], ["Ca", 0.7517, 0.2012, 0.2636], ["Ca", 0.5882, 0.3055, 0.0713], ["O", 0.4908, 0.1051, 0.2602], ["O", 0.1099, 0.0174, 0.1389], ["O", 0.1052, 0.5104, 0.6701], ["O", 0.2585, 0.8268, 0.8991], ["O", 0.4221, 0.4485, 0.0473], ["Ca", 0.4025, 0.1548, 0.8758], ["Si", 0.8883, 0.0084, 0.6945], ["O", 0.2237, 0.8962, 0.694], ["O", 0.9479, 0.0481, 0.0088], ["O", 0.1161, 0.9627, 0.4201], ["O", 0.6019, 0.9172, 0.2195], ["O", 0.9614, 0.7672, 0.9083], ["O", 0.9662, 0.4967, 0.502], ["O", 0.2915, 0.8286, 0.4545], ["Si", 0.2578, 0.9437, 0.3934], ["Si", 0.2353, 0.3638, 0.2616], ["O", 0.2392, 0.2305, 0.2838], ["Ca", 0.7655, 0.0683, 0.9508], ["Ca", 0.4293, 0.8123, 0.2054], ["Ca", 0.1019, 0.8331, 0.5658], ["O", 0.8989, 0.9627, 0.2152], ["O", 0.26, 0.3262, 0.9208], ["O", 0.9242, 0.9017, 0.6129], ["Si", 0.2863, 0.6969, 0.3956], ["O", 0.3882, 0.2343, 0.6996], ["O", 0.9803, 0.6858, 0.6175], ["Ca", 0.4796, 0.5352, 0.2153], ["Ca", 0.0705, 0.1684, 0.8879], ["Ca", 0.5512, 0.5933, 0.9605], ["Si", 0.557, 0.0309, 0.1644], ["O", 0.2977, 0.2753, 0.5077], ["O", 0.8687, 0.5134, 0.7104], ["O", 0.7146, 0.1099, 0.4058], ["Si", 0.6522, 0.2468, 0.8439], ["O", 0.5349, 0.3112, 0.8881], ["O", 0.2124, 0.0369, 0.8739], ["O", 0.7112, 0.5035, 0.0282], ["O", 0.2819, 0.923, 0.2663], ["O", 0.8712, 0.5096, 0.1922], ["O", 0.7144, 0.3035, 0.7393], ["O", 0.0014, 0.5563, 0.9663], ["Ca", 0.6117, 0.9492, 0.7212], ["Ca", 0.1914, 0.4375, 0.5087], ["Ca", 0.2914, 0.6276, 0.6838], ["Ca", 0.6609, 0.1873, 0.5714], ["O", 0.6076, 0.3536, 0.2495], ["O", 0.026, 0.2861, 0.507], ["O", 0.3828, 0.2281, 0.0616], ["O", 0.1211, 0.4235, 0.317], ["O", 0.8824, 0.3543, 0.3443], ["O", 0.7452, 0.2602, 0.942], ["O", 0.6969, 0.7314, 0.6673], ["Ca", 0.766, 0.81, 0.2529], ["Ca", 0.1253, 0.4558, 0.8455], ["O", 0.3552, 0.4238, 0.3029], ["O", 0.5876, 0.7594, 0.8544], ["Ca", 0.6828, 0.4629, 0.6261], ["Si", 0.3219, 0.3452, 0.0366], ["Ca", 0.561, 0.9906, 0.405], ["Ca", 0.3633, 0.0499, 0.624], ["Si", 0.9191, 0.3604, 0.468], ["Si", 0.5809, 0.6878, 0.7393], ["O", 0.6839, 0.5779, 0.482], ["O", 0.456, 0.9826, 0.0809]]}, "run_times": ["r²SCAN and HSE06 on the channel's crystal in our DFT code (8 atoms): 28 s on 16 vCPUs (AMD EPYC).", "melt and quench of the insulator on the channel with PET-MAD, 10 runs (254 atoms): 796 to 2,909 s each on 16 vCPUs (AMD EPYC, Intel Xeon).", "r²SCAN relaxation of the stack in our DFT code, 10 runs (254 atoms): 269 to 542 s each on 16 vCPUs (AMD EPYC, Intel Xeon).", "melt, quench and vibrations of the glass with PET-MAD, on its energy's gradient, 6 runs (115 atoms): 4,352 to 6,070 s each on 4 vCPUs (AMD EPYC).", "r²SCAN relaxation of the glass in our DFT code, 6 runs (115 atoms): 104 to 885 s each on 16 vCPUs (AMD EPYC, Intel Xeon).", "levels of the glass in our DFT code, once with HSE06 and twice with dielectric-dependent PBE0, 6 runs (115 atoms): 193 to 770 s each on 16 vCPUs (AMD EPYC, Intel Xeon)."]}